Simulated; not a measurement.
{"formula": "Mg4RhIrGe2", "space_group": "P-6m2", "property": "plasma frequency and Fermi velocity", "method": {"name": "r²SCAN", "program": "The DFT code and BoltzTraP2 26.3.1", "known_error": "In our tests on 28 metals, its plasma frequencies missed the measured ones by 13% in the median and were mostly too high, most of all in the magnets Fe and FeSn, at 1.7 and 2.6 times the measured."}, "notes": ["BoltzTraP2 interpolated the bands from 728 irreducible k-points. The sums over the Fermi surface are at 300 K, without spin–orbit coupling. The plasma frequency is Drude's, unscreened. All electrons are taken to have one mean free path λ, which isn't calculated. Correlations that make electrons heavier are left out."], "values": {"plasma_frequency_eV": 5.08, "rms_fermi_velocity_1e5_m_per_s": 8.34, "resistivity_times_mean_free_path_1e-16_ohm_m2": 17.2, "lowest_plasma_frequency_eV": 1.39, "highest_plasma_frequency_eV": 6.15, "resistivity_times_mean_free_path_along_best_axis_1e-16_ohm_m2": 12.1, "resistivity_times_mean_free_path_along_worst_axis_1e-16_ohm_m2": 114}, "structure": {"cell": {"a": 4.271, "c": 8.757}, "sites": [["Mg", "2g", 0, 0, 0.3335], ["Mg", "2h", "1/3", "2/3", 0.1679], ["Rh", "1a", 0, 0, 0], ["Ir", "1d", "1/3", "2/3", 0.5], ["Ge", "1e", "2/3", "1/3", 0], ["Ge", "1f", "2/3", "1/3", 0.5]], "relaxed_in": "r²SCAN", "starting_structure": "a calculated one from the Open Quantum Materials Database"}, "ground_state": {"method": "r²SCAN", "program": "dft", "energy_above_hull_meV_per_atom": 1, "magnetic_order": "none"}, "notes_on_the_results": {"notes": ["The plasma frequency is 6.15 eV in the ab plane and 1.39 along c, with a root mean square of 5.08. On their own k-mesh, these sums have 0.25 states per eV and atom at the Fermi level.", "The resistivity times λ is 12.1 × 10⁻¹⁶ Ω m² in the ab plane and 114 along c, with a harmonic mean of 17.2."]}, "run_times": {"this_property": ["r²SCAN single point with band energies, 2 runs (8 atoms, 405 k-points): 18 s (bands at 64 k-points) and 27 s (bands at 135 k-points) on 4 vCPUs (AMD EPYC).", "r²SCAN single point with band energies, 5 runs (8 atoms, 405 k-points): from 10 s (bands at 312 k-points) to 16 s (bands at 320 k-points) on 16 vCPUs (AMD EPYC), summing to 69 s.", "BoltzTraP2, band interpolation and Boltzmann transport, 4 runs (8 atoms): from 7 s (4 bands, 64 irreducible k-points) to 12 s (5 bands, 728 irreducible k-points) on 4 vCPUs (AMD EPYC), summing to 36 s.", "Together these used 24 vCPU-minutes."]}}